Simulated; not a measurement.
{"formula": "CaCuP2O7", "space_group": "P2_1/c", "property": "Raman spectrum", "method": {"name": "harmonic modes at Γ, from force constants by displacements in r²SCAN, and Raman tensors by perturbation theory in PBEsol, with Placzek's formula for a powder's areas at 532 nm and 300 K, off resonance", "program": "The DFT code, with our own scripts for the modes, their symmetries and their areas", "known_error": "In our tests on 11 magnets with a gap, ten of them with a U, half of 62 measured Raman lines were met within 1.2%, and nine in ten within 3.8%."}, "notes": ["Strongest means of largest area. Widths aren't calculated, and a narrow line may stand taller.", "At third order the DFT code takes a magnet only in a GGA without a U, whose gap is usually far too narrow, and the response may then be several times too large. So the lines' areas, the permittivity and any longitudinal frequency are unsettled, and nothing that rests on them counts as a value.", "Only a few kinds of bond are examined in naming a mode's motion, so it may also stretch others.", "Scattering by magnons is left out.", "The remaining notes are on the crystal's structure and ground state.", "r²SCAN can choose the wrong magnetic order, or give one to a crystal that really has none."], "caution": "Some of these results are doubtful; see the notes after them.", "values": {"lines_allowed_by_symmetry": 66, "strongest_line_cm-1": null, "strongest_line_percent_of_area": null, "strongest_line_efficiency_1e-9_per_cm_per_sr": null, "total_efficiency_1e-9_per_cm_per_sr": null, "lines": [{"frequency_cm-1": 79, "symmetry": "Ag", "area_percent_of_strongest": null, "kinetic_energy_and_motion": "O 38%, Cu 24%, Ca 19%"}, {"frequency_cm-1": 82, "symmetry": "Bg", "area_percent_of_strongest": null, "kinetic_energy_and_motion": "O 38%, Cu 27%, Ca 19%"}, {"frequency_cm-1": 97, "symmetry": "Ag", "area_percent_of_strongest": null, "kinetic_energy_and_motion": "O 41%, Ca 30%, Cu 23%"}, {"frequency_cm-1": 118, "symmetry": "Ag", "area_percent_of_strongest": null, "kinetic_energy_and_motion": "O 44%, Cu 40%, P 17%"}, {"frequency_cm-1": 121, "symmetry": "Bg", "area_percent_of_strongest": null, "kinetic_energy_and_motion": "O 53%, Cu 29%"}, {"frequency_cm-1": 126, "symmetry": "Ag", "area_percent_of_strongest": null, "kinetic_energy_and_motion": "Ca 37%, O 35%, Cu 17%"}, {"frequency_cm-1": 133, "symmetry": "Bg", "area_percent_of_strongest": null, "kinetic_energy_and_motion": "O 60%, Ca 17%"}, {"frequency_cm-1": 141, "symmetry": "Ag", "area_percent_of_strongest": null, "kinetic_energy_and_motion": "O 36%, Ca 28%, Cu 23%"}, {"frequency_cm-1": 141, "symmetry": "Bg", "area_percent_of_strongest": null, "kinetic_energy_and_motion": "O 37%, Cu 37%, P 19%"}, {"frequency_cm-1": 146, "symmetry": "Ag", "area_percent_of_strongest": null, "kinetic_energy_and_motion": "O 39%, Ca 36%"}, {"frequency_cm-1": 148, "symmetry": "Bg", "area_percent_of_strongest": null, "kinetic_energy_and_motion": "Cu 41%, Ca 28%, O 24%"}, {"frequency_cm-1": 162, "symmetry": "Bg", "area_percent_of_strongest": null, "kinetic_energy_and_motion": "O 60%, Ca 18%, P 17%"}, {"frequency_cm-1": 176, "symmetry": "Bg", "area_percent_of_strongest": null, "kinetic_energy_and_motion": "O 51%, Ca 18%, P 17%"}, {"frequency_cm-1": 180, "symmetry": "Ag", "area_percent_of_strongest": null, "kinetic_energy_and_motion": "O 46%, Cu 28%"}, {"frequency_cm-1": 180, "symmetry": "Ag", "area_percent_of_strongest": null, "kinetic_energy_and_motion": "Ca 40%, O 36%, Cu 19%"}, {"frequency_cm-1": 193, "symmetry": "Bg", "area_percent_of_strongest": null, "kinetic_energy_and_motion": "O 63%, Ca 20%"}, {"frequency_cm-1": 196, "symmetry": "Ag", "area_percent_of_strongest": null, "kinetic_energy_and_motion": "O 73%"}, {"frequency_cm-1": 201, "symmetry": "Ag", "area_percent_of_strongest": null, "kinetic_energy_and_motion": "Ca 49%, O 38%"}, {"frequency_cm-1": 208, "symmetry": "Bg", "area_percent_of_strongest": null, "kinetic_energy_and_motion": "Ca 52%, O 21%"}, {"frequency_cm-1": 215, "symmetry": "Bg", "area_percent_of_strongest": null, "kinetic_energy_and_motion": "O 46%, Ca 26%, Cu 21%"}, {"frequency_cm-1": 221, "symmetry": "Ag", "area_percent_of_strongest": null, "kinetic_energy_and_motion": "O 62%"}, {"frequency_cm-1": 241, "symmetry": "Bg", "area_percent_of_strongest": null, "kinetic_energy_and_motion": "Ca 43%, O 31%, Cu 22%"}, {"frequency_cm-1": 248, "symmetry": "Ag", "area_percent_of_strongest": null, "kinetic_energy_and_motion": "O 66%, P 20%"}, {"frequency_cm-1": 251, "symmetry": "Bg", "area_percent_of_strongest": null, "kinetic_energy_and_motion": "O 51%, Ca 22%, Cu 18%"}, {"frequency_cm-1": 265, "symmetry": "Ag", "area_percent_of_strongest": null, "kinetic_energy_and_motion": "O 58%, Cu 22%"}, {"frequency_cm-1": 271, "symmetry": "Bg", "area_percent_of_strongest": null, "kinetic_energy_and_motion": "O 72%"}, {"frequency_cm-1": 297, "symmetry": "Ag", "area_percent_of_strongest": null, "kinetic_energy_and_motion": "O 57%, Cu 34%"}, {"frequency_cm-1": 299, "symmetry": "Bg", "area_percent_of_strongest": null, "kinetic_energy_and_motion": "O 81%"}, {"frequency_cm-1": 319, "symmetry": "Ag", "area_percent_of_strongest": null, "kinetic_energy_and_motion": "O 88%; bends P₂O₇ groups"}, {"frequency_cm-1": 331, "symmetry": "Bg", "area_percent_of_strongest": null, "kinetic_energy_and_motion": "O 80%; bends P₂O₇ groups"}, {"frequency_cm-1": 342, "symmetry": "Ag", "area_percent_of_strongest": null, "kinetic_energy_and_motion": "O 80%, P 16%; bends P₂O₇ groups"}, {"frequency_cm-1": 355, "symmetry": "Bg", "area_percent_of_strongest": null, "kinetic_energy_and_motion": "O 70%; bends P₂O₇ groups"}, {"frequency_cm-1": 381, "symmetry": "Ag", "area_percent_of_strongest": null, "kinetic_energy_and_motion": "O 86%; bends P₂O₇ groups"}, {"frequency_cm-1": 389, "symmetry": "Bg", "area_percent_of_strongest": null, "kinetic_energy_and_motion": "O 75%; bends P₂O₇ groups"}, {"frequency_cm-1": 389, "symmetry": "Ag", "area_percent_of_strongest": null, "kinetic_energy_and_motion": "O 82%; bends P₂O₇ groups"}, {"frequency_cm-1": 413, "symmetry": "Bg", "area_percent_of_strongest": null, "kinetic_energy_and_motion": "O 83%; bends P₂O₇ groups"}, {"frequency_cm-1": 441, "symmetry": "Ag", "area_percent_of_strongest": null, "kinetic_energy_and_motion": "O 93%; bends P₂O₇ groups"}, {"frequency_cm-1": 444, "symmetry": "Bg", "area_percent_of_strongest": null, "kinetic_energy_and_motion": "O 90%; bends P₂O₇ groups"}, {"frequency_cm-1": 498, "symmetry": "Ag", "area_percent_of_strongest": null, "kinetic_energy_and_motion": "O 89%; bends P₂O₇ groups"}, {"frequency_cm-1": 504, "symmetry": "Bg", "area_percent_of_strongest": null, "kinetic_energy_and_motion": "O 95%; bends P₂O₇ groups"}, {"frequency_cm-1": 527, "symmetry": "Bg", "area_percent_of_strongest": null, "kinetic_energy_and_motion": "O 82%, P 18%; bends P₂O₇ groups"}, {"frequency_cm-1": 529, "symmetry": "Ag", "area_percent_of_strongest": null, "kinetic_energy_and_motion": "O 67%, P 32%; bends P₂O₇ groups"}, {"frequency_cm-1": 531, "symmetry": "Bg", "area_percent_of_strongest": null, "kinetic_energy_and_motion": "O 74%, P 25%; bends P₂O₇ groups"}, {"frequency_cm-1": 536, "symmetry": "Ag", "area_percent_of_strongest": null, "kinetic_energy_and_motion": "O 72%, P 27%; bends P₂O₇ groups"}, {"frequency_cm-1": 549, "symmetry": "Ag", "area_percent_of_strongest": null, "kinetic_energy_and_motion": "O 75%, P 22%; bends P₂O₇ groups"}, {"frequency_cm-1": 576, "symmetry": "Bg", "area_percent_of_strongest": null, "kinetic_energy_and_motion": "O 72%, P 25%; bends P₂O₇ groups"}, {"frequency_cm-1": 596, "symmetry": "Ag", "area_percent_of_strongest": null, "kinetic_energy_and_motion": "O 80%, P 19%; bends P₂O₇ groups"}, {"frequency_cm-1": 597, "symmetry": "Bg", "area_percent_of_strongest": null, "kinetic_energy_and_motion": "O 77%, P 19%; bends P₂O₇ groups"}, {"frequency_cm-1": 618, "symmetry": "Ag", "area_percent_of_strongest": null, "kinetic_energy_and_motion": "O 75%, P 22%; bends P₂O₇ groups"}, {"frequency_cm-1": 632, "symmetry": "Bg", "area_percent_of_strongest": null, "kinetic_energy_and_motion": "O 77%, P 20%; bends P₂O₇ groups"}, {"frequency_cm-1": 765, "symmetry": "Bg", "area_percent_of_strongest": null, "kinetic_energy_and_motion": "O 60%, P 40%; stretches P–O symmetrically"}, {"frequency_cm-1": 768, "symmetry": "Ag", "area_percent_of_strongest": null, "kinetic_energy_and_motion": "O 59%, P 41%; stretches P–O symmetrically"}, {"frequency_cm-1": 929, "symmetry": "Ag", "area_percent_of_strongest": null, "kinetic_energy_and_motion": "O 79%, P 21%; stretches P–O"}, {"frequency_cm-1": 947, "symmetry": "Bg", "area_percent_of_strongest": null, "kinetic_energy_and_motion": "O 77%, P 23%; stretches P–O"}, {"frequency_cm-1": 990, "symmetry": "Ag", "area_percent_of_strongest": null, "kinetic_energy_and_motion": "O 90%; stretches P–O antisymmetrically"}, {"frequency_cm-1": 994, "symmetry": "Bg", "area_percent_of_strongest": null, "kinetic_energy_and_motion": "O 90%; stretches P–O antisymmetrically"}, {"frequency_cm-1": 1013, "symmetry": "Ag", "area_percent_of_strongest": null, "kinetic_energy_and_motion": "O 61%, P 39%; stretches P–O antisymmetrically"}, {"frequency_cm-1": 1016, "symmetry": "Bg", "area_percent_of_strongest": null, "kinetic_energy_and_motion": "O 59%, P 41%; stretches P–O antisymmetrically"}, {"frequency_cm-1": 1043, "symmetry": "Ag", "area_percent_of_strongest": null, "kinetic_energy_and_motion": "O 68%, P 32%; stretches P–O"}, {"frequency_cm-1": 1051, "symmetry": "Bg", "area_percent_of_strongest": null, "kinetic_energy_and_motion": "O 75%, P 25%; stretches P–O symmetrically"}, {"frequency_cm-1": 1074, "symmetry": "Ag", "area_percent_of_strongest": null, "kinetic_energy_and_motion": "O 67%, P 33%; stretches P–O"}, {"frequency_cm-1": 1095, "symmetry": "Bg", "area_percent_of_strongest": null, "kinetic_energy_and_motion": "O 59%, P 40%; stretches P–O antisymmetrically"}, {"frequency_cm-1": 1140, "symmetry": "Ag", "area_percent_of_strongest": null, "kinetic_energy_and_motion": "O 59%, P 41%; stretches P–O antisymmetrically"}, {"frequency_cm-1": 1146, "symmetry": "Bg", "area_percent_of_strongest": null, "kinetic_energy_and_motion": "O 60%, P 40%; stretches P–O antisymmetrically"}, {"frequency_cm-1": 1150, "symmetry": "Ag", "area_percent_of_strongest": null, "kinetic_energy_and_motion": "O 60%, P 40%; stretches P–O antisymmetrically"}, {"frequency_cm-1": 1170, "symmetry": "Bg", "area_percent_of_strongest": null, "kinetic_energy_and_motion": "O 58%, P 41%; stretches P–O antisymmetrically"}], "optical_modes_by_where_symmetry_allows_them": {"Raman": "33Ag + 33Bg", "infrared": "32Au + 31Bu"}, "mean_electronic_permittivity_in_PBEsol": null}, "structure": {"cell": {"a": 5.233, "b": 8.035, "c": 13.256, "beta": 111.72}, "sites": [["Ca", "4e", 0.0126, 0.1786, 0.2242], ["Cu", "4e", 0.3163, 0.64, 0.6109], ["P", "4e", 0.3265, 0.2011, 0.0148], ["P", "4e", 0.4108, 0.0277, 0.6643], ["O", "4e", 0.1158, 0.1851, 0.9018], ["O", "4e", 0.1782, 0.0434, 0.7054], ["O", "4e", 0.2517, 0.1021, 0.0995], ["O", "4e", 0.3108, 0.1059, 0.5455], ["O", "4e", 0.3303, 0.6229, 0.7657], ["O", "4e", 0.3738, 0.6653, 0.4716], ["O", "4e", 0.498, 0.6496, 0.1547]], "relaxed_in": "r²SCAN", "starting_structure": "a measured one from the Crystallography Open Database"}, "ground_state": {"method": "r²SCAN", "program": "dft", "energy_above_hull_meV_per_atom": 0, "magnetic_order": "antiferromagnetic"}, "notes_on_the_results": {"notes": ["By the unsettled areas, the line of largest area, at 180 cm⁻¹ and of symmetry Ag, has an efficiency of 253 × 10⁻⁹ per cm and steradian, and 8% of the area of all the lines. Together, they have 3361 × 10⁻⁹ per cm and steradian.", "The line at 221 cm⁻¹ is 85% as strong as the strongest, so a small error could make them change places.", "In the vibration at 180 cm⁻¹, with the largest move of an atom taken as 0.1 Å, the first-order changes of length include −0.04 to +0.12 Å for Cu–O (1.92 to 2.23 Å long, and changing most at 2.23) and −0.07 to +0.11 Å for Ca–O (2.39 to 2.87 Å long, and changing most at 2.44).", "For the three strongest lines by the unsettled areas, the sites with at least 15% of the kinetic energy are: Cu (28%) in the Ag line at 180 cm⁻¹; O1 (17%) in the Ag line at 221 cm⁻¹; O7 (25%), O3 (23%) and O1 (18%) in the Ag line at 319 cm⁻¹. An element's sites are numbered in the structure's order.", "With a least direct gap of only 0.82 eV in PBEsol, the Raman strengths are rough, and in our test a gap of 1.2 eV gave ZnO the wrong strongest line. They grow fast as a gap narrows, so any error in the gap shows in them, and a laser of 2.33 eV that is near the real gap, or above it, gives other strengths, by resonance.", "A separate calculation of its harmonic spectrum, by frozen waves, found no imaginary mode at its own wavevectors.", "The remaining notes are on the crystal's structure and ground state.", "Learned potentials relaxed some other structures of this formula and put them higher, and DFT didn't calculate them, so one may still be lower.", "Without a U, the gap in r²SCAN of a compound with moments on an open d shell can be several times too narrow."]}, "run_times": {"this_property": ["r²SCAN finite-difference Γ-point phonons with their ground state (44 atoms, 30 k-points, spin-polarised): 1.9 h on 16 vCPUs (AMD EPYC).", "PBEsol single point, 2 runs (44 atoms, spin-polarised): 14 s (24 k-points) and 26 s (72 k-points) on 16 vCPUs (AMD EPYC).", "PBEsol DFPT Raman tensors and χ⁽²⁾ with their ground state (44 atoms, 30 k-points, 48-point k-mesh for the field's response in a reduced basis, spin-polarised): 51 min on 32 vCPUs (AMD EPYC).", "PBEsol single point with band energies, 2 runs (44 atoms, 72 k-points, spin-polarised): 41 s (bands at 44 k-points) and 2.0 min (bands at 154 k-points) on 16 vCPUs (AMD EPYC).", "Together these used 59 vCPU-hours."]}}